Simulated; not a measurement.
{"film": "Ru", "face": "Ru(0001)", "precursor": "Ru(MeCp)2", "co_reactants": ["H2O"], "abbreviations": {"MeCpH": "1-methylcyclopentadiene, C6H8", "MeCp": "methylcyclopentadienyl, C6H7"}, "about": "A calculated cycle of thermal atomic layer deposition (ALD), in growth on one face of the film itself, so it says nothing of nucleation on another material. Its values are calculated, and use a measurement only where they say so. The precursor and the process may never have been tried, and volatility wasn't calculated. * marks an adsorbed species, (g) a gas and (s) a solid. Formulas show which atoms are joined, and no multiple bonds.", "caveat": "In rev-vdW-DF2's tests of this slab with Cl, CO and an adatom, a finer k-mesh than the energies' moved an energy of adsorption by up to 0.01 eV (0.5%), a wider cell (where the site was the same) by 0.01 eV (0.6%), and more held layers by 0.07 eV (3.3%), where the percentages are of those energies' mean size.", "series": ["Thermal ALD on Ru(0001) with H2O, in which the metal's precursor changes", "Thermal ALD on Ru(0001) from Ru(MeCp)2, in which the co-reactant changes", "Thermal ALD from Ru(MeCp)2 and H2O, in which the film or its face changes"], "conditions": "Ru(MeCp)2 at 10 Pa for 2 s, then H2O at 100 Pa for 10 s, each followed by 5 s in vacuum.", "method": {"slab": "The slab was cut from the crystal at rev-vdW-DF2's lattice (a = 2.711, c = 4.276 Å), and is 6.4 Å thick, with its lowest 50% of atoms held.", "dft": "Plane-wave PAW DFT in our DFT code. Each adsorbed fragment and each step was calculated alone on a slab about 11 to 14 Å wide. Learned potentials proposed poses and paths, and rev-vdW-DF2 gave the structures and the adsorbates' harmonic vibrations. r²SCAN+rVV10, optB88-vdW and RPBE are single points on those. optB88-vdW is close kin to rev-vdW-DF2, so their agreement shows little. RPBE has no dispersion, and can leave a molecule unbound on those structures, which acts as a false barrier to its landing, so its kinetics means little for bulky precursors.", "network": "The steps were listed by rule: the loss of each ligand, the scissions of small fragments, chosen transfers of H and of ligands, and the ways to volatile products. A step outside that list may be faster. A metal complex or silane that any of our cycles doses is taken only in the pose in which it lands, even where a step makes it on the face. Some have a form that is lower by 0.2 to about 2 eV, so such a step can be far too slow. A larger ligand breaks down only by the one or two routes that a rough search with the learned potential PET-MAD found easiest, and takes H in one order. That choice matters: for one Ru precursor, adding other cycles' carbon fragments cut the growth 7 to 600 times, and the precursor's own deposition thousands of times.", "rates": "Harmonic transition-state theory, on the adsorbates' own modes less a saddle's lowest, with those under 50 cm⁻¹ raised to that, and ideal gases with their full entropy. There's no tunnelling, and equivalent paths count once. Diffusion and a molecule's landing in its adsorbed state are assumed to have no barrier. An atom joins or leaves a solid, with no barrier, as a bare adatom. On a flat face a lone one usually lies well above the solid, so the last ligand may leave more easily at a real step or island. A metal atom can also do so with one of the face's O, as at a kink, and in a further run with one halogen. Either can give etching, which may or may not be real. Where DFT's layers of a compound film's own elements, or of Al or Zn, gather into islands, atoms also pass straight between those and the solids, which can speed etching as well as growth, though a step's values are a lone adatom's. Other atoms first have to leave theirs.", "simulation": "Our own mean-field rate equations, with 15 sites a nm² and nothing fitted to measurements, ran from the clean face for up to 100 cycles. Residues can go on building up for thousands, so even a growth that isn't marked as still changing may later fall, or stop. By-products never return, one with a metal, Si or B but no C or H leaves no faster than its vapour pressure in that functional allows (where it isn't also a reactant, and the calculated solids and 100 Pa of O2 can make it up; RPBE's is often many powers of ten above the others', and can give false etching), and the face keeps its structure. In a cycle, residues stay on top and block the face, and a solid that their chemical potentials favour is only noted. The precursor was also run by itself, on the steps that all its cycles on this face share, and once more with its metal's carbides, nitrides, oxides and phosphides free to grow and one atomic layer of the film within reach. Any carbon of its own can also become graphite, with no barrier, in a third such run, and in no other. In those three its own O, and its N except on a nitride, are crowded as its other fragments are. No other solid has a surface of its own, so the model can miss the growth of an oxide that ends a real window. The cycles ended sooner only where they repeated exactly, or were very slow to integrate. Any others are marked as still changing if their deposit varied by over 5% plus 0.005 atoms a nm² in the last 30, unless they swing. A swing's mean can depend on the time steps. Bare foreign adatoms that are under 1e-20 a site name no solid, unless the face also holds islands of them, or bare carbon chains.", "crowding": "A fragment's binding weakens as in DFT's layers of it, or of one with the same two or more atoms other than H, and steeply beyond the densest, which a small cell can make too sharp for a large ligand. Any other, and NH3, is raised by the layer's spreading pressure times its van der Waals footprint, and if it's volatile by at most its binding. Any attraction in DFT's layers is left out, unless single atoms gather into islands. A gas with a calculated vapour pressure counts as volatile above 1e-4 Pa, a sharp switch that can itself start or stop the growth. Only this cycle's own layers lend their curves, so another cycle on this face may crowd the same fragment differently. A molecule that may lie on top of the layer takes almost no room, so one that evaporates slowly can pile up past a layer. A metal complex's saddle is raised as its reactants are, and any other by the mean of its two sides. There are no hydrogen bonds between unlike species, so NH3 and H2O are hindered too much. In 5678 of our rev-vdW-DF2 calculations of a fragment or a saddle in a layer of another, made after this rule was chosen, the mean rise was 0.52 eV, and 0.80 eV by this rule, whose mean error was 0.50 eV (77% of the rises' mean size). 40% of those layers were of O, CO, Cl or F, and 75% on pure metals. A full layer can jam, since a step's products need their whole size in it, which can give a false lack of growth. Growth can be very sensitive to those sizes: making one residue 7% smaller cut one cycle's a hundredfold, and giving fragments that differ only in H their own sizes, in place of one, moved some onsets by over 200 K, in several functionals alike. The model also assumes that H crowds only H, that bare metal atoms crowd only each other, that a co-reactant's own O, N, halogen, Si, B, Al or Zn species crowd only each other (but for O beside a halide or oxide precursor), and that all the rest crowd each other. In DFT's layers those groups do crowd each other. The assumption stands in for a real layer's defects and for reactions on top of it, so the groups' amounts can add up to more than a real face holds. One further run has a single group. Where a layer was calculated in two cells, and its lone fragment binds more strongly in the wider one than in the narrower, that gain is left out, as is any smaller repulsion."}, "checks_against_measurements": ["This model missed our pass mark against published processes (70% of each outcome right, and temperatures within 50 K, better than guessing their median and 75% in order). So did an earlier version, whose cases guided its changes. It ran at its own doses, on flat faces, and is fitted to no case, but wasn't built blind to any. Growth counted, self-limited or not, at any temperature that the paper tried, unless one foreign solid stayed favoured. The figures are rev-vdW-DF2's. Its new cases are too few for a pass. Of 6 processes that grew the metal, it grew it in 3, but all of those are just old cases with one more dose. In 6 that grew an oxide or a nitride, it grew no metal, but nothing else either. For 7 precursors, its temperatures of decomposition were a mean 219 K from the published ones (42% of the absolute temperature; +162 K with its sign), or 120 K (23%; +40 K) if their carbon can become graphite, against 85 K for guessing their median. Many of the published ones are only upper bounds, and one is disputed. On the old cases, which are no test of the changes, it grew the metal in 19 of the 24 that did (RPBE in 4, and rev-vdW-DF2 in 2 if every adsorbate crowds every other), and wrongly in 3 of the 11 that didn't. It was off by 78 K (16%; +58 K) in 18 lowest reported temperatures of growth, against 47 K for guessing, and by 267 K (50%; +255 K) in 8 of decomposition, or 126 K (24%; +37 K) with graphite, against 86 K. Temperatures outside 50 to 650 °C count as those ends, and without graphite 9 of the 15 precursors didn't decompose below 650 °C. Most of the processes that grew the metal burn the ligands of Ru, Rh or Ir, and none confirms the model's growth from a chloride, or of a silicide or an aluminide.", "Against the tabulated enthalpies of 26 whole reactions of 12 precursors (halides, carbonyls and RuO₄), for each molecule of precursor, the mean absolute error was 1.57 eV (47% of the mean size) in rev-vdW-DF2, 1.59 (47%) in r²SCAN+rVV10, 1.94 (57%) in optB88-vdW and 1.76 (52%) in RPBE. Every one was too far uphill in every method, so the methods' spread doesn't show this error. VASP repeated three of them in all but RPBE, and was a further 0.05 to 0.36 eV uphill (2% to 13% of the error). In rev-vdW-DF2, 93 differences between them of over 0.3 eV (5.1 on average) were 15% off, and 95% had the right sign. So rev-vdW-DF2 missed our pass mark (0.5 eV and 15%). For 3 that burn two precursors' ligands, the mean absolute error was 5.53 eV (8.9% of the mean size) in rev-vdW-DF2, 4.46 (7.1%) in r²SCAN+rVV10, 5.67 (9.1%) in optB88-vdW and 4.88 (7.8%) in RPBE. So rev-vdW-DF2 missed our pass mark (the same).", "Against 15 barriers of small molecules on Ru, Rh, Ir and NiAl, derived from measurements (three are those of functionals that match molecular beams, one of them RPBE), the mean absolute error was 0.41 eV (46% of the mean size) in rev-vdW-DF2, 0.50 (55%) in r²SCAN+rVV10, 0.35 (39%) in optB88-vdW and 0.16 (18%) in RPBE. On average rev-vdW-DF2 put the 7 from the gas 0.56 eV (77%) too low, the 5 splittings on the surface 0.29 eV (31%) too low and the 3 recombinations 0.28 eV (22%) too high. In rev-vdW-DF2, 29 differences between them of over 0.2 eV (0.87 on average) were 58% off, and 86% had the right sign. So rev-vdW-DF2 missed our pass mark (0.2 eV and 25%, with differences under 50% off and 85% right in sign). RPBE met it. Trends between faces are barely tested. No measured case had a halogen, a precursor or a large ligand, or was on Mo or a silicide.", "Against 9 binding energies of H, O and small molecules on Ru, Rh and Ir, derived from measurements, the mean absolute error was 0.33 eV (29% of the mean size) in rev-vdW-DF2, 0.49 (43%) in r²SCAN+rVV10, 0.33 (29%) in optB88-vdW and 0.29 (25%) in RPBE. In rev-vdW-DF2, all of them were too strong. RPBE's error is mostly that of NH₃ and two alkanes, which it binds too weakly or not at all. In rev-vdW-DF2, 7 differences between them of over 0.2 eV (0.61 on average) were 25% off, and 100% had the right sign. So rev-vdW-DF2 missed our pass mark (0.2 eV and 25%, with differences under 50% off and 85% right in sign). Trends between faces are barely tested. No measured case had a halogen, a precursor or a large ligand, or was on Mo or a compound."], "this_network": {"fragments": 66, "steps": {"with a saddle": 88, "with no saddle on their lowest proposed path": 2, "with an estimated top": 2}, "layers": 11}, "how_steps_are_given": "Each functional's list is the reaction energy and the barrier (electronic, in eV), and log10 of the rate constant per second at 200, 300 and 400 °C. All are for the bare face, and count from reactants that lie apart, so crowding changes them. A rate is the constant times each reactant's coverage, and a landing's is for one site at its dose's pressure. The bonds and the prefactor are rev-vdW-DF2's, and the prefactor goes with the electronic barrier at 300 °C. The lists of fastest steps rank only scissions, chosen transfers and desorption, and not additions or most other reverse steps, which may be faster.", "cycle": {"simulation": "rev-vdW-DF2's at 375 °C", "outcome": "self-limited growth", "its last cycle's balance for each Ru atom, to two figures, without traces but with side reactions, which an endless supply of gas can make huge": "Ru(MeCp)2(g) + 23 H2O(g) → Ru(s) + 11 CO2(g) + 0.86 CO(g) + 30 H2(g)", "route": "One closed route along that cycle's net flows, for one unit of Ru. Others run beside it, so its net reaction needn't be the balance.", "net": {"reaction": "Ru(MeCp)2(g) + 24 H2O(g) → Ru(s) + 12 CO2(g) + 31 H2(g)", "electronic energy, and free energy at 200, 300 and 400 °C with each gas at 1 bar, in eV": {"rev-vdW-DF2": [10.92, -3.58, -5.47, -7.45], "r²SCAN+rVV10": [13.45, -1.05, -2.94, -4.92], "optB88-vdW": [9.58, -4.92, -6.82, -8.79], "RPBE": [9.91, -4.6, -6.49, -8.47]}, "agreement": "The functionals agree on the sign at 300 °C, where they differ by up to 3.88 eV, or 71% of its mean size.", "by_other_methods": {"about": "Enthalpy at 298 K, partly from measurement. The gases and the solid's free atoms are in each method, in Gaussians, with rev-vdW-DF2's vibrations. The atoms condense by their elements' measured enthalpies of sublimation (CRC Handbook, 2000), and a compound forms from its elements in rev-vdW-DF2. It has no spin–orbit coupling, whose lowering of a heavy atom would put deposition further downhill. No rate or simulation uses it. Against the tabulated enthalpies of 12 reductions of gaseous halides and oxides by H₂, the mean absolute error was 0.46 eV (20% of the mean size) in ωB97M-V, 0.55 (23%) in ωB97M(2) and 0.35 (15%) in CCSD(T). So ωB97M-V missed our pass mark (0.5 eV and 15%). On the 26 reactions by which the slabs' methods were checked, the mean absolute error was 0.72 eV (21% of the mean size) in ωB97M-V, 0.85 (25%) in ωB97M(2) and 0.32 (9.4%) in CCSD(T). On the 3 that burn ligands, the mean absolute error was 1.68 eV (2.7% of the mean size) in ωB97M-V, 1.68 (2.7%) in ωB97M(2) and 0.32 (2.1%) in CCSD(T) (on the 1 that gave a value). No scored case had Rh or Ir.", "enthalpy_at_25_°C_eV": {"CCSD(T)": 10.4, "ωB97M-V": 10.09, "ωB97M(2)": 9.87}}}, "doses": [{"dose": "Ru(MeCp)2", "sum": "Ru(MeCp)2(g) + 4 O* → Ru(s) + 2 CCHCHCHC* + 2 CO2(g) + 4 H2(g)", "steps": [{"step": "Ru(MeCp)2(g) → Ru(MeCp)2*", "rev-vdW-DF2": [-1.3, 0.0, 3.7, 3.7, 3.6], "r²SCAN+rVV10": [-1.64, 0.0, 3.7, 3.7, 3.6], "optB88-vdW": [-1.27, 0.0, 3.7, 3.7, 3.6], "RPBE": [0.49, 0.49, -5.9, -4.9, -4.1]}, {"step": "Ru(MeCp)2* → Ru(cyclo[C(CH2)CHCHCHCH])(MeCp)* + H*", "rev-vdW-DF2": [-1.96, 0.43, 9.8, 10.5, 10.9], "r²SCAN+rVV10": [-2.13, 0.41, 10.1, 10.7, 11.1], "optB88-vdW": [-1.8, 0.55, 8.6, 9.5, 10.1], "RPBE": [-0.96, 0.7, 7.0, 8.1, 8.9], "bonds_at_the_saddle": "C–H 1.44 Å", "log10_prefactor": 14.3}, {"step": "Ru(cyclo[C(CH2)CHCHCHCH])(MeCp)* → Ru(MeCp)* + cyclo[C(CH2)CHCHCHCH]*", "rev-vdW-DF2": [0.05, 12.6, 12.7, 12.8], "r²SCAN+rVV10": [-0.92, 0.05, 12.6, 12.7, 12.8], "optB88-vdW": [-0.96, 0.0, 13.0, 13.1, 13.1], "RPBE": [-1.08, 0.11, 12.0, 12.2, 12.4], "bonds_at_the_saddle": "Ru–C 2.47 Å", "log10_prefactor": 13.2}, {"step": "Ru(MeCp)* → Ru(cyclo[C(CH2)CHCHCHCH])* + H*", "rev-vdW-DF2": [-0.07, 0.76, 5.6, 6.7, 7.6], "r²SCAN+rVV10": [-0.21, 0.75, 5.7, 6.8, 7.6], "optB88-vdW": [0.14, 0.87, 4.4, 5.8, 6.7], "RPBE": [0.47, 1.12, 1.8, 3.6, 4.9], "bonds_at_the_saddle": "C–H 1.58 Å", "log10_prefactor": 13.4}, {"step": "Ru(cyclo[C(CH2)CHCHCHCH])* → Ru* + cyclo[C(CH2)CHCHCHCH]*", "note": "Its top is the highest of several saddles.", "rev-vdW-DF2": [-0.51, 0.46, 8.4, 9.2, 9.7], "r²SCAN+rVV10": [-0.44, 0.58, 7.1, 8.1, 8.8], "optB88-vdW": [-0.52, 0.46, 8.4, 9.2, 9.7], "RPBE": [-0.16, 0.91, 3.7, 5.3, 6.4], "bonds_at_the_saddle": "Ru–C 2.29 Å", "log10_prefactor": 13.3}, {"step": "cyclo[C(CH2)CHCHCHCH]* → cyclo[C(CH)CHCHCHCH]* + H*", "times": "2", "rev-vdW-DF2": [0.16, 0.71, 6.9, 7.9, 8.7], "r²SCAN+rVV10": [0.09, 0.68, 7.2, 8.3, 9.0], "optB88-vdW": [0.31, 0.84, 5.5, 6.8, 7.7], "RPBE": [0.31, 0.84, 5.5, 6.8, 7.7], "bonds_at_the_saddle": "C–H 1.62 Å", "log10_prefactor": 14.2}, {"step": "cyclo[C(CH)CHCHCHCH]* → cyclo[C(C)CHCHCHCH]* + H*", "times": "2", "rev-vdW-DF2": [-0.27, 0.37, 10.2, 10.8, 11.1], "r²SCAN+rVV10": [-0.32, 0.36, 10.3, 10.8, 11.2], "optB88-vdW": [-0.22, 0.42, 9.7, 10.3, 10.8], "RPBE": [-0.23, 0.4, 9.9, 10.5, 10.9], "bonds_at_the_saddle": "C–H 1.60 Å", "log10_prefactor": 14.0}, {"step": "cyclo[C(C)CHCHCHCH]* → cyclo[C(C)CCHCHCH]* + H*", "times": "2", "rev-vdW-DF2": [0.26, 0.84, 5.8, 7.1, 8.0], "r²SCAN+rVV10": [0.22, 0.84, 5.8, 7.1, 8.1], "optB88-vdW": [0.33, 0.91, 5.1, 6.5, 7.5], "RPBE": [0.34, 0.91, 5.0, 6.5, 7.5], "bonds_at_the_saddle": "C–H 1.65 Å", "log10_prefactor": 14.5}, {"step": "cyclo[C(C)CCHCHCH]* → CCHCHCHCC*", "times": "2", "rev-vdW-DF2": [-0.43, 0.79, 5.7, 7.2, 8.3], "r²SCAN+rVV10": [-0.51, 0.86, 5.1, 6.7, 7.8], "optB88-vdW": [-0.42, 0.69, 6.8, 8.1, 9.0], "RPBE": [-0.47, 0.46, 9.3, 10.2, 10.8], "bonds_at_the_saddle": "C–C 1.97 Å", "log10_prefactor": 14.2}, {"step": "CCHCHCHCC* → CCHCHCHC* + C*", "times": "2", "rev-vdW-DF2": [-0.71, 0.91, 3.8, 5.5, 6.6], "r²SCAN+rVV10": [-0.85, 1.0, 2.9, 4.7, 6.0], "optB88-vdW": [-0.72, 0.81, 4.9, 6.4, 7.4], "RPBE": [-0.7, 0.65, 6.6, 7.8, 8.6], "bonds_at_the_saddle": "C–C 2.04 Å", "log10_prefactor": 13.5}, {"step": "C* + O* → CO*", "times": "2", "rev-vdW-DF2": [0.25, 2.28, -10.4, -6.1, -3.2], "r²SCAN+rVV10": [0.44, 2.51, -12.7, -8.1, -4.8], "optB88-vdW": [0.18, 2.3, -10.6, -6.3, -3.3], "RPBE": [-0.21, 2.21, -9.6, -5.5, -2.6], "bonds_at_the_saddle": "C–O 1.77 Å", "log10_prefactor": 13.9}, {"step": "CO* + O* → CO2*", "times": "2", "rev-vdW-DF2": [1.39, 1.67, -4.9, -1.8, 0.4], "r²SCAN+rVV10": [1.45, 1.85, -6.7, -3.3, -0.9], "optB88-vdW": [1.46, 1.68, -5.0, -1.9, 0.3], "RPBE": [1.5, 1.68, -4.9, -1.8, 0.3], "bonds_at_the_saddle": "O–C 1.69 Å", "log10_prefactor": 12.9}, {"step": "CO2* → CO2(g)", "times": "2", "rev-vdW-DF2": [0.5, 0.5, 10.9, 11.8, 12.4], "r²SCAN+rVV10": [0.74, 0.74, 8.3, 9.7, 10.6], "optB88-vdW": [0.45, 0.45, 11.4, 12.2, 12.8], "RPBE": [-0.37, 0.0, 13.0, 13.1, 13.1], "log10_prefactor": 16.2}, {"step": "2 H* → H2*, with no saddle by assumption", "times": "4", "note": "Many starts of H2* fell apart as they relaxed on the learned potential PET-MAD, so the simulation lets it split and rejoin with no saddle, beside any path that has one. DFT didn't test that.", "reaction_energy_eV": {"rev-vdW-DF2": 0.71, "r²SCAN+rVV10": 0.77, "optB88-vdW": 0.67, "RPBE": 0.66}}, {"step": "H2* → H2(g)", "times": "4", "rev-vdW-DF2": [0.52, 0.52, 9.1, 9.9, 10.5], "r²SCAN+rVV10": [0.69, 0.69, 7.3, 8.5, 9.3], "optB88-vdW": [0.44, 0.44, 9.9, 10.6, 11.1], "RPBE": [0.28, 0.28, 11.6, 12.0, 12.3], "log10_prefactor": 14.5}, {"step": "Ru* → Ru(s)", "reaction_energy_eV": {"rev-vdW-DF2": -1.34, "r²SCAN+rVV10": -1.37, "optB88-vdW": -1.26, "RPBE": -1.24}}]}, {"dose": "H2O", "sum": "2 CCHCHCHC* + 24 H2O(g) → 10 CO2(g) + 27 H2(g) + 4 O*", "steps": [{"step": "CCHCHCHC* → CHCHCHC* + C*", "times": "2", "rev-vdW-DF2": [0.32, 1.68, -4.2, -1.2, 0.9], "r²SCAN+rVV10": [0.22, 1.73, -4.7, -1.6, 0.6], "optB88-vdW": [0.41, 1.66, -4.0, -1.0, 1.1], "RPBE": [0.42, 1.67, -4.1, -1.1, 1.0], "bonds_at_the_saddle": "C–C 2.26 Å", "log10_prefactor": 13.6}, {"step": "CHCHCHC* → CCHCHC* + H*", "times": "2", "rev-vdW-DF2": [-0.25, 0.32, 10.8, 11.3, 11.6], "r²SCAN+rVV10": [-0.27, 0.32, 10.8, 11.2, 11.5], "optB88-vdW": [-0.21, 0.35, 10.5, 11.0, 11.3], "RPBE": [-0.23, 0.33, 10.7, 11.2, 11.5], "bonds_at_the_saddle": "C–H 1.60 Å", "log10_prefactor": 14.0}, {"step": "CCHCHC* → CHCHC* + C*", "times": "2", "rev-vdW-DF2": [0.28, 1.3, -0.4, 1.9, 3.6], "r²SCAN+rVV10": [0.14, 1.3, -0.4, 2.0, 3.6], "optB88-vdW": [0.3, 1.33, -0.7, 1.7, 3.4], "RPBE": [0.34, 1.35, -1.0, 1.5, 3.2], "bonds_at_the_saddle": "C–C 2.00 Å", "log10_prefactor": 13.4}, {"step": "CHCHC* → CCHC* + H*", "times": "2", "rev-vdW-DF2": [0.09, 0.65, 7.6, 8.6, 9.3], "r²SCAN+rVV10": [0.06, 0.66, 7.5, 8.5, 9.2], "optB88-vdW": [0.17, 0.73, 6.7, 7.9, 8.7], "RPBE": [0.14, 0.7, 7.0, 8.1, 8.9], "bonds_at_the_saddle": "C–H 1.67 Å", "log10_prefactor": 14.3}, {"step": "CCHC* → CHC* + C*", "times": "2", "rev-vdW-DF2": [-0.33, 0.91, 4.3, 5.9, 7.1], "r²SCAN+rVV10": [-0.47, 0.86, 4.7, 6.3, 7.4], "optB88-vdW": [-0.3, 0.95, 3.9, 5.6, 6.8], "RPBE": [-0.27, 0.96, 3.7, 5.5, 6.7], "bonds_at_the_saddle": "C–C 1.90 Å", "log10_prefactor": 13.9}, {"step": "H2O(g) → H2O*", "times": "24", "rev-vdW-DF2": [-0.61, 0.0, 5.3, 5.2, 5.2], "r²SCAN+rVV10": [-0.74, 0.0, 5.3, 5.2, 5.2], "optB88-vdW": [-0.61, 0.0, 5.3, 5.2, 5.2], "RPBE": [-0.17, 0.0, 4.6, 4.5, 4.5]}, {"step": "CHC* → CH* + C*", "times": "2", "rev-vdW-DF2": [-0.3, 1.04, 2.1, 3.9, 5.3], "r²SCAN+rVV10": [-0.41, 1.07, 1.8, 3.7, 5.1], "optB88-vdW": [-0.32, 1.03, 2.2, 4.0, 5.4], "RPBE": [-0.26, 1.05, 2.0, 3.9, 5.2], "bonds_at_the_saddle": "C–C 2.12 Å", "log10_prefactor": 13.1}, {"step": "CH* → C* + H*", "times": "2", "rev-vdW-DF2": [0.05, 0.84, 5.2, 6.6, 7.6], "r²SCAN+rVV10": [-0.04, 0.82, 5.4, 6.8, 7.8], "optB88-vdW": [0.11, 0.9, 4.6, 6.1, 7.2], "RPBE": [0.12, 0.9, 4.7, 6.2, 7.2], "bonds_at_the_saddle": "C–H 1.62 Å", "log10_prefactor": 14.1}, {"step": "2 H* → H2*, with no saddle by assumption", "times": "27", "values": "as above"}, {"step": "H2* → H2(g)", "times": "27", "values": "as above"}, {"step": "CO2* → CO2(g)", "times": "10", "values": "as above"}, {"step": "H2O* + O* → 2 OH*", "times": "24", "rev-vdW-DF2": [0.2, 0.53, 7.3, 8.0, 8.6], "r²SCAN+rVV10": [0.18, 0.61, 6.5, 7.4, 8.0], "optB88-vdW": [0.21, 0.54, 7.2, 8.0, 8.6], "RPBE": [0.39, 0.57, 6.9, 7.7, 8.3], "bonds_at_the_saddle": "O–H 1.30 Å, H–O 1.16 Å", "log10_prefactor": 12.7}, {"step": "OH* → H* + O*", "times": "48", "rev-vdW-DF2": [-0.73, 0.91, 4.6, 6.1, 7.1], "r²SCAN+rVV10": [-0.81, 0.96, 4.0, 5.6, 6.7], "optB88-vdW": [-0.7, 0.94, 4.3, 5.8, 6.8], "RPBE": [-0.67, 0.95, 4.2, 5.7, 6.8], "bonds_at_the_saddle": "O–H 1.33 Å", "log10_prefactor": 14.1}, {"step": "C* + O* → CO*", "times": "10", "values": "as above"}, {"step": "CO* + O* → CO2*", "times": "10", "values": "as above"}]}]}, "competing_reactions": {"fastest_steps_of_each_reactant_and_ligand": {"Ru(MeCp)2*": [{"step": "Ru(MeCp)2* → Ru(cyclo[C(CH2)CHCHCHCH])(MeCp)* + H*", "values": "as above"}, {"step": "Ru(MeCp)2* → Ru(MeCp)2(g)", "rev-vdW-DF2": [1.3, 1.3, 3.5, 5.9, 7.5], "r²SCAN+rVV10": [1.64, 1.64, -0.1, 2.9, 5.0], "optB88-vdW": [1.27, 1.27, 3.9, 6.2, 7.8], "RPBE": [-0.49, 0.0, 13.0, 13.1, 13.1], "log10_prefactor": 17.3}, {"step": "Ru(MeCp)2* → Ru(MeCp)* + (MeCp)*", "rev-vdW-DF2": [-2.25, 1.23, 0.7, 2.9, 4.4], "r²SCAN+rVV10": [-2.38, 1.26, 0.3, 2.6, 4.1], "optB88-vdW": [-2.24, 1.27, 0.3, 2.5, 4.1], "RPBE": [-1.63, 1.43, -1.4, 1.1, 2.9], "bonds_at_the_saddle": "Ru–C 2.23 Å", "log10_prefactor": 13.7}], "H2O*": [{"step": "H2O* → H2O(g)", "rev-vdW-DF2": [0.61, 0.61, 9.0, 9.9, 10.6], "r²SCAN+rVV10": [0.74, 0.74, 7.6, 8.8, 9.6], "optB88-vdW": [0.61, 0.61, 9.0, 10.0, 10.6], "RPBE": [0.17, 0.17, 13.0, 13.1, 13.1], "log10_prefactor": 15.3}, {"step": "H2O* + O* → 2 OH*", "values": "as above"}, {"step": "H2O* → OH* + H*", "rev-vdW-DF2": [-0.53, 0.81, 5.6, 6.7, 7.6], "r²SCAN+rVV10": [-0.62, 0.87, 4.9, 6.2, 7.1], "optB88-vdW": [-0.49, 0.84, 5.3, 6.5, 7.3], "RPBE": [-0.28, 0.89, 4.7, 6.0, 6.9], "bonds_at_the_saddle": "O–H 1.45 Å", "log10_prefactor": 13.8}], "(MeCp)*": [{"step": "(MeCp)* → cyclo[C(CH2)CHCHCHCH]* + H*", "rev-vdW-DF2": [-0.59, 0.21, 11.7, 11.9, 12.0], "r²SCAN+rVV10": [-0.67, 0.18, 12.0, 12.1, 12.3], "optB88-vdW": [-0.52, 0.29, 10.8, 11.1, 11.4], "RPBE": [-0.42, 0.35, 10.2, 10.7, 11.0], "bonds_at_the_saddle": "C–H 1.46 Å", "log10_prefactor": 13.7}]}, "the_precursor_alone": {"about": "One dose and purge of the precursor on the clean face at 400 °C, in rev-vdW-DF2's simulation.", "gases_given_off_less_taken_up_per_nm2": {"H2(g)": 5.3, "Ru(MeCp)2(g)": -1.5}, "left_on_each_nm2": {"CCHCHCHC*": 2.9, "CCHCHC*": 0.69, "CCHC*": 0.17}, "one_of_its_routes": "Ru(MeCp)2(g) → Ru(s) + 2 CCHCHCHC* + 1/2 CCHCHC* + 7/2 H2(g)", "steps": [{"step": "Ru(MeCp)2(g) → Ru(MeCp)2*", "values": "as above"}, {"step": "Ru(MeCp)2* → Ru(cyclo[C(CH2)CHCHCHCH])(MeCp)* + H*", "values": "as above"}, {"step": "Ru(cyclo[C(CH2)CHCHCHCH])(MeCp)* → Ru(MeCp)* + cyclo[C(CH2)CHCHCHCH]*", "values": "as above"}, {"step": "Ru(MeCp)* → Ru(cyclo[C(CH2)CHCHCHCH])* + H*", "values": "as above"}, {"step": "Ru(cyclo[C(CH2)CHCHCHCH])* → Ru* + cyclo[C(CH2)CHCHCHCH]*", "values": "as above"}, {"step": "cyclo[C(CH2)CHCHCHCH]* → cyclo[C(CH)CHCHCHCH]* + H*", "times": "2", "values": "as above"}, {"step": "cyclo[C(CH)CHCHCHCH]* → cyclo[C(C)CHCHCHCH]* + H*", "times": "2", "values": "as above"}, {"step": "cyclo[C(C)CHCHCHCH]* → cyclo[C(C)CCHCHCH]* + H*", "times": "2", "values": "as above"}, {"step": "cyclo[C(C)CCHCHCH]* → CCHCHCHCC*", "times": "2", "values": "as above"}, {"step": "CCHCHCHCC* → CCHCHCHC* + C*", "times": "2", "values": "as above"}, {"step": "C* + H* → CH*", "times": "1/2", "rev-vdW-DF2": [-0.05, 0.79, 4.9, 6.4, 7.5], "r²SCAN+rVV10": [0.04, 0.86, 4.2, 5.8, 7.0], "optB88-vdW": [-0.11, 0.79, 5.0, 6.4, 7.5], "RPBE": [-0.12, 0.78, 5.1, 6.6, 7.6], "bonds_at_the_saddle": "C–H 1.62 Å", "log10_prefactor": 13.4}, {"step": "CH* + C* → CHC*", "times": "1/2", "rev-vdW-DF2": [0.3, 1.35, -1.4, 1.1, 2.9], "r²SCAN+rVV10": [0.41, 1.48, -2.8, 0.0, 1.9], "optB88-vdW": [0.32, 1.36, -1.5, 1.1, 2.8], "RPBE": [0.26, 1.31, -0.9, 1.5, 3.2], "bonds_at_the_saddle": "C–C 2.12 Å", "log10_prefactor": 13.0}, {"step": "CHC* + C* → CCHC*", "times": "1/2", "rev-vdW-DF2": [0.33, 1.23, 0.0, 2.3, 3.9], "r²SCAN+rVV10": [0.47, 1.34, -1.1, 1.4, 3.1], "optB88-vdW": [0.3, 1.25, -0.1, 2.2, 3.8], "RPBE": [0.27, 1.23, 0.1, 2.3, 3.9], "bonds_at_the_saddle": "C–C 1.90 Å", "log10_prefactor": 13.1}, {"step": "CCHC* + H* → CHCHC*", "times": "1/2", "rev-vdW-DF2": [-0.09, 0.56, 7.3, 8.3, 9.1], "r²SCAN+rVV10": [-0.06, 0.6, 6.9, 8.0, 8.8], "optB88-vdW": [-0.17, 0.56, 7.3, 8.4, 9.1], "RPBE": [-0.14, 0.56, 7.3, 8.4, 9.1], "bonds_at_the_saddle": "C–H 1.67 Å", "log10_prefactor": 13.3}, {"step": "CHCHC* + C* → CCHCHC*", "times": "1/2", "rev-vdW-DF2": [-0.28, 1.02, 2.0, 3.9, 5.3], "r²SCAN+rVV10": [-0.14, 1.16, 0.5, 2.7, 4.2], "optB88-vdW": [-0.3, 1.04, 1.8, 3.8, 5.1], "RPBE": [-0.34, 1.01, 2.1, 4.0, 5.4], "bonds_at_the_saddle": "C–C 2.00 Å", "log10_prefactor": 12.9}, {"step": "2 H* → H2*, with no saddle by assumption", "times": "7/2", "values": "as above"}, {"step": "H2* → H2(g)", "times": "7/2", "values": "as above"}, {"step": "Ru* → Ru(s)", "values": "as above"}]}, "by_thermodynamics": {"about": "Each reactant's most favourable overall reaction by itself or with the film, whatever its rate, among the calculated solids and this network's gases, by rev-vdW-DF2's free energy at 300 °C.", "Ru(MeCp)2": {"reaction": "Ru(MeCp)2(g) → Ru(s) + 17/2 C(s) + 7/2 CH4(g)", "electronic energy, and free energy at 200, 300 and 400 °C with each gas at 1 bar, in eV": {"rev-vdW-DF2": [-4.5, -6.02, -6.3, -6.57], "r²SCAN+rVV10": [-4.58, -6.1, -6.38, -6.65], "optB88-vdW": [-4.69, -6.21, -6.49, -6.76], "RPBE": [-3.43, -4.95, -5.23, -5.5]}, "agreement": "The functionals agree on the sign at 300 °C, where they differ by up to 1.26 eV, or 21% of its mean size."}, "H2O": "none"}, "decomposition_in_the_gas": {"method": "Single points in Gaussian bases in our DFT code, on PBE0-D3(BJ) structures, for the single steps that a search with the learned potential OrbMol-v2 found likeliest. Saddles have transition-state theory's rates, and bonds that break without one a ceiling, from rejoining at every collision. The rates are for 10 Pa of the vapour in 100 Pa of N2, and are forward ones alone, so less is lost where the products rejoin. Surfaces, chains and routes of several steps aren't counted, and can be far faster. Against 5 measured rates of silanes' and aluminium alkyls' eliminations at high pressure, the rates were off by a mean factor of 18.1 in ωB97M-V, 19.8 in PBE0-D3(BJ) and 86.0 in r²SCAN-D4. As free-energy barriers, in ωB97M-V, 8 differences between them of over 0.2 eV (0.68 on average) were 29% off, and 100% had the right sign. So ωB97M-V missed our pass mark (tenfold, with differences under 50% off and 85% right in sign). No transition metal's rate was checked, nor the slowing at low pressure. These rates aren't in the simulation.", "Ru(MeCp)2": {"fastest_at_400_°C": "Ru(MeCp)2 → Ru(cyclo[C(CH2)CHCHCHCH])(MeCp) + H", "log10 of a ceiling on the calculated channels' forward rate per second at 200, 300 and 400 °C": {"ωB97M-V": [-26.0, -18.5, -13.2], "PBE0-D3(BJ)": [-24.1, -16.9, -11.9], "r²SCAN-D4": [-22.9, -16.0, -11.0], "ωB97M(2)": [-25.9, -18.4, -13.2], "CCSD(T)": [-25.8, -18.4, -13.1]}}, "H2O": {"fastest_at_400_°C": "H2O → OH + H", "log10 of a ceiling on the calculated channels' forward rate per second at 200, 300 and 400 °C": {"ωB97M-V": [-45.4, -36.0, -29.4], "PBE0-D3(BJ)": [-44.1, -35.0, -28.5], "r²SCAN-D4": [-44.1, -34.9, -28.5], "ωB97M(2)": [-45.7, -36.3, -29.6], "CCSD(T)": [-45.7, -36.3, -29.6]}}}}, "simulated_growth": {"about": "Simulated every 25 °C. Growth is the metal's atoms a nm² in the last cycle, and counts from 0.15. It's unlimited, as in chemical vapour deposition, if it's over 30 or if a dose of the precursor by itself still deposits over a quarter as much after 200 to 1,900 s of it, on the shared steps, which lack any traps or routes that this cycle's add. That deposit may then still be changing, by tenfold or more. What one reactant deposits otherwise is named at about that share, and etching is a net loss of the metal. Such rates assume an endless supply of gas. Self-limited growth needn't be saturated, since the cycle may clear the residues that stop a reactant by itself. A window is where growth is self-limited, the metal's share of the deposit is within 9 at.% of the film's, the precursor doesn't go on depositing with its residues, and no foreign solid is named. One is named only if it's favoured at the end of every dose (in unlimited growth, of the precursor's), among the elements and the incomplete set of compounds, nearly all binary, that were calculated. The face also has to hold over one atom a nm² of each of its foreign elements, even if only in whole ligands, so a solid may be favoured within a window too. Of several, the one that gains most for each of its atoms is named, though another may be more stable. Where the cycles swing, and no solid passes that test in all of them, one that passes it in over half of them is named. All four functionals put every checked deposition from a halide, a carbonyl or RuO4 too far uphill, by about half of its enthalpy's mean size, so a lack of growth, or etching, may be false even where they agree.", "doubt": "The precursor's carbon has no sink in the model's main runs, so any that stays shuts the face, and limits the growth by assumption. A lack of deposition by the precursor alone, or a window's upper end, is therefore no sign that it's stable. In the other limit, if its carbon can also become graphite with no barrier, which may be too easy, the precursor alone first goes on depositing at 375 °C in rev-vdW-DF2. Only bare C atoms and chains become graphite, so any other fragments can jam the face, and delay that by over 100 K. Whether rev-vdW-DF2 has a window rests on which adsorbates are assumed to crowd each other.", "rev-vdW-DF2": {"outcomes": {"50 to 275 °C": "no growth of Ru, with solid C favoured", "300 °C": "no growth of Ru, with solid RuO2 favoured", "325 to 650 °C": "self-limited growth"}, "°C": [100, 150, 200, 250, 300, 350, 400], "Ru in a cycle": [0, 0, 0, 0, 0, 1.6, 1.8], "Ru from the precursor alone, with no sink for its carbon": [0, 0, 0, 0, 0, 0, 0], "Ru from the precursor alone, if its residues can form solids, and its carbon graphite, with no barrier": [0, 0, 0, 0, 0, 0, 1.8], "C left in broken ligands by its first dose": [16, 17, 18, 18, 18, 18, 18], "at_300_°C_where_the_cycles_give_no_growth": {"left_on_each_nm2": {"O*": 15, "CCHCHCHC*": 3.6}, "most_limiting_step": "CCHCHCHC* → CHCHCHC* + C*, in the dose and purge of H2O. Its barrier on the bare face is 1.68 eV. Made ten times faster both ways, it raises the growth a few cycles later from 5.8e-05 to 0.00029, the most of 25 tried that pile up no residue. Over the last 20 of 200 more cycles the mean growth is 0.0007 with that haste, and 5.5e-05 without."}}, "r²SCAN+rVV10": {"outcomes": {"50 to 300 °C": "no growth of Ru, with solid C favoured", "325 °C": "no growth of Ru, with solid RuO2 favoured", "350 to 650 °C": "self-limited growth"}, "°C": [100, 150, 200, 250, 300, 350, 400], "Ru in a cycle": [0, 0, 0, 0, 0, 0.65, 1.6], "Ru from the precursor alone, with no sink for its carbon": [0, 0, 0, 0, 0, 0, 0], "Ru from the precursor alone, if its residues can form solids, and its carbon graphite, with no barrier": [0, 0.013, 0, 0, 0, 0, 0], "C left in broken ligands by its first dose": [18, 18, 17, 18, 18, 18, 18], "at_325_°C_where_the_cycles_give_no_growth": {"left_on_each_nm2": {"O*": 16, "CCHCHCHC*": 3.6}, "most_limiting_step": "CCHCHCHC* → CHCHCHC* + C*, in the dose and purge of H2O. Its barrier on the bare face is 1.73 eV. Made ten times faster both ways, it raises the growth a few cycles later from 3.7e-05 to 0.00021, the most of 26 tried that pile up no residue. Over the last 20 of 200 more cycles the mean growth is 0.00045 with that haste, and 3.7e-05 without."}}, "optB88-vdW": {"outcomes": {"50 to 250 °C": "no growth of Ru, with solid C favoured", "275 °C": "no growth of Ru, with solid RuO2 favoured", "300 to 325 °C": "self-limited growth, with solid C favoured", "350 to 650 °C": "self-limited growth"}, "°C": [100, 150, 200, 250, 300, 350, 400], "Ru in a cycle": [0, 0, 0, 0, 0.27, 1.7, 1.8], "Ru from the precursor alone, with no sink for its carbon": [0, 0, 0, 0, 0, 0, 0], "Ru from the precursor alone, if its residues can form solids, and its carbon graphite, with no barrier": [0, 0, 0, 0, 0, 0, 2.2], "C left in broken ligands by its first dose": [16, 16, 17, 18, 18, 18, 17], "at_275_°C_where_the_cycles_give_no_growth": {"left_on_each_nm2": {"O*": 15, "CCHCHCHC*": 3.6}, "most_limiting_step": "None was confirmed. Making CCHCHC* → CHCHC* + C* ten times faster both ways raises the growth a few cycles later from 1.7e-05 to 0.00011, the most of 29 tried that pile up no residue, but that gain fades. Over the last 20 of 200 more cycles the mean growth is 1.5e-05 with that haste, and 1.5e-05 without. No other step was followed so long."}}, "RPBE": {"outcomes": {"50 to 650 °C": "no growth of Ru"}, "°C": [100, 150, 200, 250, 300, 350, 400], "Ru in a cycle": [0, 0, 0, 0, 0, 0, 0], "Ru from the precursor alone, with no sink for its carbon": [0, 0, 0, 0, 0, 0, 0], "Ru from the precursor alone, if its residues can form solids, and its carbon graphite, with no barrier": [0, 0, 0, 0, 0, 0, 0], "C left in broken ligands by its first dose": [0, 0, 0, 0, 0, 0, 0], "at_400_°C_where_the_cycles_give_no_growth": {"left_on_each_nm2": {"O*": 12}, "most_limiting_step": "Ru(MeCp)2* → Ru(cyclo[C(CH2)CHCHCHCH])(MeCp)* + H*, in the dose and purge of Ru(MeCp)2. Its barrier on the bare face is 0.70 eV. Made ten times faster both ways, it raises the growth a few cycles later from 1.3e-07 to 1.3e-06, the most of 32 tried that pile up no residue. Over the last 20 of 200 more cycles the mean growth is 1.3e-06 with that haste, and 1.3e-07 without."}}, "rev-vdW-DF2, if every adsorbate crowds every other": {"50 to 400 °C": "no growth of Ru, with solid C favoured", "425 °C": "self-limited growth, with solid C favoured", "450 to 575 °C": "no growth of Ru, with solid RuO2 favoured", "600 to 650 °C": "no growth of Ru"}}, "one_simulated_cycle": {"about": "Cycle 3 of rev-vdW-DF2's simulation at 375 °C, on each nm². Only the largest amounts are given.", "doses": [{"dose": "Ru(MeCp)2", "gases_given_off_less_taken_up": {"H2(g)": 7.2, "CO2(g)": 2.9, "Ru(MeCp)2(g)": -1.7, "CO(g)": 1.5, "H2O(g)": 0.12}, "left_after_its_purge": {"O*": 6.6, "CCHCHCHC*": 3.1, "C*": 0.45}}, {"dose": "H2O", "gases_given_off_less_taken_up": {"H2(g)": 45, "H2O(g)": -40, "CO2(g)": 16, "CO(g)": 0.024}, "left_after_its_purge": {"O*": 14}}]}, "simulated_window_up_to_400_°C": {"rev-vdW-DF2": "325 to 400 °C", "r²SCAN+rVV10": "350 to 400 °C", "optB88-vdW": "350 to 400 °C", "RPBE": "none", "agreement": "The functionals disagree on whether there is one.", "rev-vdW-DF2, if every adsorbate crowds every other": "none", "what the precursor's own deposition leaves of each window if its carbon can also become graphite with no barrier": {"rev-vdW-DF2": "325 to 350 °C", "r²SCAN+rVV10": "350 to 400 °C", "optB88-vdW": "350 °C"}, "caveat": "Within rev-vdW-DF2's window, a long dose of the precursor by itself favours solid C. It might go on decomposing on that solid, which the model can't show, so a real window may end far lower.", "solids_within_a_cycle": "At 375 °C rev-vdW-DF2 favours solid C after Ru(MeCp)2, by 0.68 eV an atom; and RuO2 after H2O, by 0.19 eV an atom. The model keeps such atoms on top, for another dose to remove, so a real film may be less pure, or that solid.", "self-limited growth, without the window's other conditions": {"rev-vdW-DF2": "325 to 400 °C", "r²SCAN+rVV10": "350 to 400 °C", "optB88-vdW": "300 to 400 °C", "RPBE": "none"}}}